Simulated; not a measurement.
{"formula": "Rb2Tl3PuO6", "space_group": "C2/m", "property": "magnetic ground state among collinear orders", "method": {"name": "r²SCAN+U (U = 1 eV on Pu)", "program": "dft", "known_error": "Our tests don't give its error for the magnetic order of a compound of Np or Pu, and it can choose the wrong order, or give one to a crystal that really has none."}, "notes": ["The moments are spins alone, and a site's is that within a sphere whose radius is about 0.4 of its atom's shortest bond.", "A label such as O1 counts that element's sites, in the structure's order.", "The values with spin–orbit coupling rest on a further run, with no atom moved and the spins started along c. All the others leave it out. A small change in an actinide's spin doesn't show that the coupling matters little.", "The moments on plutonium are the spins alone, without the orbital moment, which opposes the spin and is usually as large or larger. The real moments on plutonium, and their order, may be quite different, or they may vanish.", "With spin–orbit coupling a gap in r²SCAN+U is usually too narrow, so it needn't be nearer the real one than the gap without."], "caution": "Some of these results are doubtful; see the notes after them.", "structure": {"cell": {"a": 6.752, "b": 12.044, "c": 6.355, "beta": 108.85}, "sites": [["Rb", "4g", 0, 0.1716, 0], ["Tl", "2c", 0, 0, 0.5], ["Tl", "4h", 0, 0.3516, 0.5], ["Pu", "2b", 0, 0.5, 0], ["O", "4i", 0.3278, 0, 0.2387], ["O", "8j", 0.1839, 0.3864, 0.1757]], "relaxed_in": "r²SCAN+U (U = 1 eV on Pu)", "starting_structure": "a calculated one from the Alexandria database"}, "values": {"magnetic_order": "antiferromagnetic", "kind_of_order_is_decided_in_this_method": false, "net_moment_μB_per_formula_unit": 0.0, "site_moments_μB": {"Pu": [1.2, -1.2], "O1": [0.07, -0.07], "O2": [0.08, -0.08]}, "with_spin_orbit": {"sizes_of_spin_moments_μB": {"Pu": 1.09}}, "without_it_on_the_same_k_points": {"sizes_of_spin_moments_μB": {"Pu": 1.2}}, "list_of_orders": [{"order": "the ground state's order (spins opposed in all of the Pu–Pu pairs at 6.35 Å, none at 6.75 Å and none at 6.90 Å)", "energy_meV_per_magnetic_atom": -0.5}, {"order": "spins opposed in none of the Pu–Pu pairs at 6.35 Å, none at 6.75 Å and all at 6.90 Å", "energy_meV_per_magnetic_atom": -0.4}, {"order": "spins opposed in all of the Pu–Pu pairs at 6.35 Å, none at 6.75 Å and all at 6.90 Å", "energy_meV_per_magnetic_atom": -0.4}, {"order": "spins opposed in none of the Pu–Pu pairs at 6.35 Å, all at 6.75 Å and half at 6.90 Å", "energy_meV_per_magnetic_atom": -0.3}, {"order": "parallel spins", "energy_meV_per_magnetic_atom": 0}]}, "ground_state": {"method": "r²SCAN+U", "program": "dft", "energy_above_hull_meV_per_atom": 49}, "notes_on_the_results": {"notes": ["By their coarse meshes of k-points, the list's energies can be several meV off.", "The lowest orders that were compared lie within 1 meV per magnetic atom of each other, so in this method the crystal would order only below about 10 K, if at all, unless other pairs of spins couple more strongly.", "The magnetic order is undecided, since the lowest states are too close to rank with confidence. One of them has a net moment of 1.0 μB per formula unit, and the values are for another. Spins are opposed in all of the Pu–Pu pairs at 6.35 Å and in none at 6.75 Å. The spins form alternating (001) layers, 6.0 Å apart. With its spins parallel, the net moment is 1.00 μB per formula unit, which counts the spin outside the spheres too.", "This is the lowest state found from seven collinear starts. The list's distances and energies, per Pu, are from rougher runs with fewer k-points, on the structure relaxed from parallel spins. With the full k-points, and relaxed only where that promised a gain, this state lies 0.4 meV per Pu below parallel spins. Relaxing this order promised next to no gain, so its structure is the one to which the parallel start relaxed. The gap depends on the order: in r²SCAN+U and on the same k-points, another state, with a net moment of 1.0 μB per formula unit, has a gap that is 0.08 eV narrower. The list leaves out further states, from −0.3 up.", "The electrons with a U may settle in several states, and this is the lowest that a search found in this cell."]}}